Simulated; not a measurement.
{"formula": "ZrCo2Si2", "space_group": "I4/mmm", "property": "vacancy", "of": {"defect": "Co vacancy", "charge": 0}, "method": {"name": "r²SCAN supercell, relaxed in a fixed cell", "program": "dft", "known_error": "In 25 pure metals the vacancy's energy was 0.3 eV from the measured one on average and up to 1.1 eV off; no alloy or metallic compound was checked, and of magnetic compounds only two oxides, whose O vacancies were 0.3 and 0.9 eV too high."}, "notes": ["It is in a supercell of 60 atoms that repeats every 9.6 Å.", "In the compound the chemical potential of Co is at most its element's, and wherever it is lower, the vacancy costs less by as much."], "structure": {"cell": {"a": 3.72, "c": 9.598}, "sites": [["Zr", "2a", 0, 0, 0], ["Co", "4d", 0, 0.5, 0.25], ["Si", "4e", 0, 0, 0.3772]], "relaxed_in": "r²SCAN", "starting_structure": "a calculated one from the Materials Project"}, "values": {"formation_energy_with_its_atom_put_in_its_element_eV": 1.41, "the_same_with_no_atom_moved_eV": 1.94, "element_as": "ferromagnetic fcc Co (space group Fm-3m, lower in r²SCAN than its usual form)", "change_of_net_moment_muB": 0.0}, "ground_state": {"method": "r²SCAN", "program": "dft", "energy_above_hull_meV_per_atom": 0, "magnetic_order": "none"}, "notes_on_the_results": {"notes": ["Relaxing moves the nearest atoms: 4 Si by 0.21 Å inwards; 4 Co by 0.05 Å outwards.", "A learned potential (PET-OMat) gave DFT its first guess, and found no other low minimum by pushing the atoms around this vacancy."]}, "run_times": {"this_property": ["The learned potential PET-OMat, relaxations of a supercell with a vacancy (59 atoms, 1 defect position): 23 s on 16 vCPUs (AMD EPYC).", "r²SCAN relaxation in a fixed cell, 2 runs (3×3×3 k-mesh, 4 steps): 36 s (59 atoms) and 42 s (60 atoms) on 16 vCPUs (AMD EPYC).", "r²SCAN single point, 5 runs: from 21 s (5 atoms, 2,160 k-points) to 2.0 min (59 atoms, 180 k-points) on 16 vCPUs (AMD EPYC), summing to 5.7 min.", "r²SCAN single point (5 atoms, 324 k-points): 7 s on 4 vCPUs (AMD EPYC).", "Together these used 2.0 vCPU-hours.", "Its runs, timed or not, include those on the perfect crystal, but not any shared ones behind its element's energy."]}}